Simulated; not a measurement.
{"subject": "Diffusion of N in place of O, with one O vacancy, at charge +1, along the (110) twin boundary of HfO2 (monoclinic)", "series": ["Vacancies, alone or with a guest, diffusing along the (110) twin boundary of HfO2 (monoclinic), in which the moving element or its charge changes", "Diffusion of N in place of O, with one O vacancy, at charge +1, along grain boundaries of HfO2 (monoclinic), in which the boundary changes"], "method": "Plane-wave PAW r²SCAN, at a cutoff of 540 eV, with no spin–orbit coupling, zero-point energy, tunnelling or entropy. The periodic cell has 324 sites and one defect, 9.5 Å from its images. Its size is fixed, as are the atoms at its second boundary, 16.4 Å away. The perfect crystal's cell has 240 sites, and meshes that are about as dense. A learned potential proposed the defect's forms and the hops between them, some of several atoms at once, within about 4.5 Å of the boundary. An optimiser of ours then relaxed on r²SCAN's forces the forms that might be lowest, and the forms and saddles of the lowest routes, aiming at 0.03 eV/Å, on 2 k-points and with a Gaussian smearing of 0.01 eV. Those runs had no spin. For some lesser hop it found only a path that stays under the route's top, and no saddle. Hops in which atoms pass from site to site in a ring round the cell were left out. Each relaxed hop was traced from end to end, in steps that move no atom by more than about 0.7 Å, so a short one may have no points but its ends and its top. No frequencies were calculated. Each energy is a single point on 2 k-points, with a search for lower electronic states, extrapolated from a smearing of 0.01 eV. In the hybrids that search is the program's lighter one. The other methods are such single points on r²SCAN's deciding structures, on 2 k-points, scaled to their own volume of HfO2: HSE06 (510 eV, lengths × 1), DD-PBE0 (510 eV, lengths × 1.001) and PBEsol (510 eV, lengths × 0.9974). Lengths, charges and moments are r²SCAN's. DD-PBE0 is a dielectric-dependent hybrid, whose share of exact exchange, 0.22, is one over r²SCAN's electronic permittivity of the host. The cell's charge is fixed, on a uniform background, with no correction for its images. Levels are means over the k-points, counted from the perfect crystal's valence edge. One with little share near the defect is the host's. The cell's charge bends the bands, and so shifts them by tenths of an eV or more. A route is a chain of hops that carries N on without end, at least partly along the named direction, and its migration barrier is its highest point over that defect's lowest form. A guest and its vacancy or extra atom travel together, within about half the cell's width, so routes on which they part are left out. Of the host's atoms only O was sent from site to site, so forms and routes with antisites weren't sought, though any that turned up count. They could raise or lower the barrier. Each migration barrier counts from the lowest state in its own cell, so where the boundary binds the mover it can have a higher one than the crystal and still carry more.", "known_errors": "In random cases with a gap, a second search, twice as hard and on another potential, changed the easiest direction's value by 0.14 eV on average (10% of the mean value), and by over 0.1 eV in 2 of 12, and the other direction's by 0.05 eV on average (3% of the mean value), and by over 0.1 eV in 1 of 10. In tests, mostly of metals' grain boundaries, a new search in a cell of about twice the area changed the easiest direction's value by 0.15 eV on average (8% of the mean value), and by over 0.1 eV in 7 of 12, and the other direction's by 0.13 eV on average (6% of the mean value), and by over 0.1 eV in 3 of 11. One ordered boundary or interface at 0 K isn't a real one, which is more disordered and has many routes.", "lab_check": "This sort missed its lab check, of migration barriers in oxides. The mean error of r²SCAN was 2.69 eV for 6 measured activation energies, none in HfO₂ (75% of their size, with all of ours too low). Differences between movers in one oxide were off by 2.33 eV, or 166% of their measured size. A measured one can include the cost of forming the defect, which a migration barrier doesn't.", "clean_boundary": {"method": "r²SCAN", "crystal": "monoclinic", "disorientation_deg": 91.54, "energy_J_m2": 0.547, "excess_volume_A": 0.09, "roomiest_hole_radius_A": 2.13, "roomiest_hole_radius_in_the_bulk_A": 2.03, "repeat_in_coincidence_cells": 1, "found_by": "A search of 1,166 trials on interatomic potentials, ranked by the learned PET-MAD, varied the grains' slide, the boundary's number of atoms and its repeat, at the crystal's composition. r²SCAN relaxed the lowest candidates, and this is the lowest of those that ended soundly, or the simplest that ties with it. A candidate whose thin grains transformed to their middles fell lower, so this form is metastable in this cell."}, "gap_of_the_perfect_crystal_eV": {"r²SCAN": 4.59, "HSE06": 5.68, "DD-PBE0": 6.15, "PBEsol": 4.0}, "in_the_perfect_crystal": [{"defect": "N in place of O, with one O vacancy", "searched": {"PET-MAD": {"starts": 105, "forms": 77, "paths": 294}, "r²SCAN": {"forms": 24, "paths": 5, "further_tops_looked_at": 3}}, "forms": [{"form": "A", "N": {"neighbours_A": {"Hf": [2.06, 2.1, 2.25, 2.29]}, "next_atom_beyond_those_A": 2.64, "Voronoi_volume_A3": 13.7, "from_the_nearest_O_site_A": 0.36, "Bader_charge_e": -1.8}, "emptiest_O_site_before_it_was_emptied": {"neighbours_A": {"Hf": [2.04, 2.05, 2.14]}, "next_atom_beyond_those_A": 2.53, "Voronoi_volume_A3": 13.2}, "nearest_atom_to_that_site_now_A": 2.18, "N_to_that_A": 2.18, "levels": {"r²SCAN": {"highest_filled": {"eV": 0.08, "share_near_the_defect": 0.62}, "lowest_empty": {"eV": 4.11, "share_near_the_defect": 0.83}}, "HSE06": {"highest_filled": {"eV": 0.15, "share_near_the_defect": 0.7}, "lowest_empty": {"eV": 5.16, "share_near_the_defect": 0.84}}}, "over_the_lowest_form_eV": {"r²SCAN": 0.0}}, {"form": "B", "N": {"neighbours_A": {"Hf": [2.03, 2.05, 2.06]}, "next_atom_beyond_those_A": 2.56, "Voronoi_volume_A3": 14.5, "from_the_nearest_O_site_A": 0.49, "Bader_charge_e": -1.71}, "emptiest_O_site_before_it_was_emptied": {"neighbours_A": {"Hf": [2.04, 2.05, 2.14]}, "next_atom_beyond_those_A": 2.53, "Voronoi_volume_A3": 13.2}, "nearest_atom_to_that_site_now_A": 2.2, "N_to_that_A": 2.34, "levels": {"r²SCAN": {"highest_filled": {"eV": 0.54, "share_near_the_defect": 0.86}, "lowest_empty": {"eV": 4.06, "share_near_the_defect": 0.83}}}, "over_the_lowest_form_eV": {"r²SCAN": 0.79}}, {"form": "C", "N": {"neighbours_A": {"Hf": [1.98, 2.05, 2.12]}, "next_atom_beyond_those_A": 2.64, "Voronoi_volume_A3": 14.4, "from_the_nearest_O_site_A": 0.2, "Bader_charge_e": -1.68}, "emptiest_O_site_before_it_was_emptied": {"neighbours_A": {"Hf": [2.04, 2.05, 2.14]}, "next_atom_beyond_those_A": 2.53, "Voronoi_volume_A3": 13.2}, "nearest_atom_to_that_site_now_A": 2.15, "N_to_that_A": 2.65, "levels": {"r²SCAN": {"highest_filled": {"eV": 0.78, "share_near_the_defect": 0.91}, "lowest_empty": {"eV": 4.03, "share_near_the_defect": 0.83}}}, "over_the_lowest_form_eV": {"r²SCAN": 0.9}}, {"form": "D", "N": {"neighbours_A": {"Hf": [2.0, 2.02, 2.13]}, "next_atom_beyond_those_A": 2.62, "Voronoi_volume_A3": 14.2, "from_the_nearest_O_site_A": 0.11, "Bader_charge_e": -1.69}, "emptiest_O_site_before_it_was_emptied": {"neighbours_A": {"Hf": [2.04, 2.05, 2.14]}, "next_atom_beyond_those_A": 2.53, "Voronoi_volume_A3": 13.2}, "nearest_atom_to_that_site_now_A": 2.22, "N_to_that_A": 2.69, "levels": {"r²SCAN": {"highest_filled": {"eV": 0.9, "share_near_the_defect": 0.93}, "lowest_empty": {"eV": 3.94, "share_near_the_defect": 0.84}}}, "over_the_lowest_form_eV": {"r²SCAN": 0.99}}], "main_hops": [{"hop": 1, "between_forms": ["B", "D"], "atoms_that_move_A": [["N", 2.24]], "N_at_the_top": {"neighbours_A": {"Hf": [1.99, 2.02]}, "next_atom_beyond_those_A": 2.76, "Voronoi_volume_A3": 15.1, "Bader_charge_e": -1.71}, "levels": {"r²SCAN": {"highest_filled": {"eV": 1.16, "share_near_the_defect": 0.94}, "lowest_empty": {"eV": 4.02, "share_near_the_defect": 0.83}}}, "top_over_its_two_ends_eV": {"r²SCAN": [0.79, 0.58]}, "top_over_the_lowest_form_eV": {"r²SCAN": 1.58}}, {"hop": 2, "between_forms": ["C", "one that isn't listed"], "atoms_that_move_A": [["O", 2.53]], "O_at_the_top": {"neighbours_A": {"Hf": [2.02, 2.21]}, "next_atom_beyond_those_A": 2.65, "Voronoi_volume_A3": 15.3, "Bader_charge_e": -1.38}, "levels": {"r²SCAN": {"highest_filled": {"eV": 0.94, "share_near_the_defect": 0.94}, "lowest_empty": {"eV": 4.15, "share_near_the_defect": 0.82}}}, "top_over_the_lowest_form_eV": {"r²SCAN": 2.04}}, {"hop": 3, "between_forms": ["C", "D"], "atoms_that_move_A": [["O", 2.34]], "O_at_the_top": {"neighbours_A": {"Hf": [1.89, 1.92]}, "next_atom_beyond_those_A": 2.48, "Voronoi_volume_A3": 15.8, "Bader_charge_e": -1.3}, "levels": {"r²SCAN": {"highest_filled": {"eV": 0.93, "share_near_the_defect": 0.93}, "lowest_empty": {"eV": 4.68, "share_near_the_defect": 0.1}}, "HSE06": {"highest_filled": {"eV": 1.1, "share_near_the_defect": 0.94}, "lowest_empty": {"eV": 5.79, "share_near_the_defect": 0.1}}}, "top_over_its_two_ends_eV": {"r²SCAN": [1.22, 1.13]}, "top_over_the_lowest_form_eV": {"r²SCAN": 2.12}}], "lowest_route_in_any_direction": {"hops_in_a_repeat": 10, "repeat_A": 5.29, "highest_hop": 3, "migration_barrier_eV": {"r²SCAN": 2.12, "HSE06": 2.11, "DD-PBE0": 2.09, "PBEsol": 2.06}}}], "at_the_boundary": [{"defect": "N in place of O, with one O vacancy", "searched": {"PET-MAD": {"starts": 292, "forms": 276, "paths": 275}, "r²SCAN": {"forms": 45, "paths": 23, "further_tops_looked_at": 6}}, "forms": [{"form": "A", "N": {"height_A": 2.07, "neighbours_A": {"Hf": [2.05, 2.13, 2.2, 2.26]}, "next_atom_beyond_those_A": 2.62, "Voronoi_volume_A3": 13.9, "from_the_nearest_O_site_A": 0.47, "Bader_charge_e": -1.79}, "emptiest_O_site_before_it_was_emptied": {"height_A": 3.66, "neighbours_A": {"Hf": [2.05, 2.1, 2.15]}, "next_atom_beyond_those_A": 2.49, "Voronoi_volume_A3": 13.4}, "nearest_atom_to_that_site_now_A": 2.02, "N_to_that_A": 2.02, "levels": {"r²SCAN": {"highest_filled": {"eV": 0.11, "share_near_the_defect": 0.0}, "lowest_empty": {"eV": 4.21, "share_near_the_defect": 0.81}}, "HSE06": {"highest_filled": {"eV": 0.13, "share_near_the_defect": 0.0}, "lowest_empty": {"eV": 5.27, "share_near_the_defect": 0.81}}}, "over_the_lowest_form_eV": {"r²SCAN": 0.0}}, {"form": "B", "N": {"height_A": 1.62, "neighbours_A": {"Hf": [2.06, 2.14, 2.17, 2.25]}, "next_atom_beyond_those_A": 2.59, "Voronoi_volume_A3": 13.3, "from_the_nearest_O_site_A": 0.21, "Bader_charge_e": -1.77}, "emptiest_O_site_before_it_was_emptied": {"height_A": 0.01, "neighbours_A": {"Hf": [2.08, 2.11, 2.16]}, "next_atom_beyond_those_A": 2.53, "Voronoi_volume_A3": 13.4}, "nearest_atom_to_that_site_now_A": 2.12, "N_to_that_A": 2.49, "levels": {"r²SCAN": {"highest_filled": {"eV": 0.27, "share_near_the_defect": 0.84}, "lowest_empty": {"eV": 4.44, "share_near_the_defect": 0.78}}}, "over_the_lowest_form_eV": {"r²SCAN": 0.28}}, {"form": "C", "N": {"height_A": 0.08, "neighbours_A": {"Hf": [2.08, 2.17, 2.19, 2.23]}, "next_atom_beyond_those_A": 2.56, "Voronoi_volume_A3": 13.0, "from_the_nearest_O_site_A": 0.47, "Bader_charge_e": -1.78}, "emptiest_O_site_before_it_was_emptied": {"height_A": 0.01, "neighbours_A": {"Hf": [2.08, 2.11, 2.16]}, "next_atom_beyond_those_A": 2.53, "Voronoi_volume_A3": 13.4}, "nearest_atom_to_that_site_now_A": 2.09, "N_to_that_A": 3.08, "levels": {"r²SCAN": {"highest_filled": {"eV": 0.1, "share_near_the_defect": 0.35}, "lowest_empty": {"eV": 4.31, "share_near_the_defect": 0.79}}}, "over_the_lowest_form_eV": {"r²SCAN": 0.72}}, {"form": "D", "N": {"height_A": 0.12, "neighbours_A": {"Hf": [2.14, 2.16, 2.21, 2.29]}, "next_atom_beyond_those_A": 2.59, "Voronoi_volume_A3": 13.9, "from_the_nearest_O_site_A": 0.71, "Bader_charge_e": -1.81}, "emptiest_O_site_before_it_was_emptied": {"height_A": 0.35, "neighbours_A": {"Hf": [2.0, 2.08, 2.2]}, "next_atom_beyond_those_A": 2.56, "Voronoi_volume_A3": 12.8}, "nearest_atom_to_that_site_now_A": 2.04, "N_to_that_A": 2.04, "levels": {"r²SCAN": {"highest_filled": {"eV": 0.13, "share_near_the_defect": 0.73}, "lowest_empty": {"eV": 4.03, "share_near_the_defect": 0.84}}}, "over_the_lowest_form_eV": {"r²SCAN": 1.0}}, {"form": "E", "N": {"height_A": 0.12, "neighbours_A": {"Hf": [2.06, 2.2, 2.25, 2.28]}, "next_atom_beyond_those_A": 2.63, "Voronoi_volume_A3": 13.5, "from_the_nearest_O_site_A": 0.62, "Bader_charge_e": -1.79}, "emptiest_O_site_before_it_was_emptied": {"height_A": 1.74, "neighbours_A": {"Hf": [2.05, 2.11, 2.24, 2.27], "O": [2.49, 2.54, 2.62, 2.64, 2.66, 2.69]}, "next_atom_beyond_those_A": 3.09, "Voronoi_volume_A3": 11.6}, "nearest_atom_to_that_site_now_A": 2.05, "N_to_that_A": 2.21, "levels": {"r²SCAN": {"highest_filled": {"eV": 0.37, "share_near_the_defect": 0.86}, "lowest_empty": {"eV": 3.94, "share_near_the_defect": 0.85}}}, "over_the_lowest_form_eV": {"r²SCAN": 1.03}}, {"form": "F", "N": {"height_A": 0.06, "neighbours_A": {"Hf": [2.07, 2.1, 2.13]}, "next_atom_beyond_those_A": 2.41, "Voronoi_volume_A3": 12.7, "from_the_nearest_O_site_A": 0.4, "Bader_charge_e": -1.75}, "emptiest_O_site_before_it_was_emptied": {"height_A": 3.23, "neighbours_A": {"Hf": [2.02, 2.05, 2.15]}, "next_atom_beyond_those_A": 2.57, "Voronoi_volume_A3": 12.8}, "nearest_atom_to_that_site_now_A": 2.26, "N_to_that_A": 3.95, "levels": {"r²SCAN": {"highest_filled": {"eV": 0.34, "share_near_the_defect": 0.79}, "lowest_empty": {"eV": 4.07, "share_near_the_defect": 0.82}}}, "over_the_lowest_form_eV": {"r²SCAN": 1.14}}, {"form": "G", "N": {"height_A": 0.08, "neighbours_A": {"Hf": [2.11, 2.11, 2.21, 2.39], "O": [2.6]}, "next_atom_beyond_those_A": 2.64, "Voronoi_volume_A3": 13.6, "from_the_nearest_O_site_A": 0.3, "Bader_charge_e": -1.78}, "emptiest_O_site_before_it_was_emptied": {"height_A": 0.35, "neighbours_A": {"Hf": [2.0, 2.08, 2.2]}, "next_atom_beyond_those_A": 2.56, "Voronoi_volume_A3": 12.8}, "nearest_atom_to_that_site_now_A": 1.68, "N_to_that_A": 2.84, "host_atoms_well_off_their_sites": 1, "levels": {"r²SCAN": {"highest_filled": {"eV": 0.35, "share_near_the_defect": 0.84}, "lowest_empty": {"eV": 4.26, "share_near_the_defect": 0.77}}}, "over_the_lowest_form_eV": {"r²SCAN": 1.19}}, {"form": "H", "N": {"height_A": 0.11, "neighbours_A": {"Hf": [2.08, 2.1, 2.15, 2.28], "O": [2.58, 2.62, 2.63, 2.63, 2.69]}, "next_atom_beyond_those_A": 3.04, "Voronoi_volume_A3": 12.4, "from_the_nearest_O_site_A": 0.48, "Bader_charge_e": -1.75}, "emptiest_O_site_before_it_was_emptied": {"height_A": 1.72, "neighbours_A": {"Hf": [2.11, 2.12, 2.26, 2.27]}, "next_atom_beyond_those_A": 2.56, "Voronoi_volume_A3": 12.2}, "nearest_atom_to_that_site_now_A": 2.11, "N_to_that_A": 3.22, "levels": {"r²SCAN": {"highest_filled": {"eV": 0.35, "share_near_the_defect": 0.84}, "lowest_empty": {"eV": 4.18, "share_near_the_defect": 0.78}}}, "over_the_lowest_form_eV": {"r²SCAN": 1.29}}, {"form": "I", "N": {"height_A": 0.02, "neighbours_A": {"Hf": [2.06, 2.07, 2.09]}, "next_atom_beyond_those_A": 2.65, "Voronoi_volume_A3": 12.9, "from_the_nearest_O_site_A": 0.14, "Bader_charge_e": -1.73}, "emptiest_O_site_before_it_was_emptied": {"height_A": 1.72, "neighbours_A": {"Hf": [2.11, 2.12, 2.26, 2.27]}, "next_atom_beyond_those_A": 2.56, "Voronoi_volume_A3": 12.2}, "nearest_atom_to_that_site_now_A": 2.12, "N_to_that_A": 3.99, "levels": {"r²SCAN": {"highest_filled": {"eV": 0.63, "share_near_the_defect": 0.87}, "lowest_empty": {"eV": 4.22, "share_near_the_defect": 0.79}}}, "over_the_lowest_form_eV": {"r²SCAN": 1.66}}], "main_hops": [{"hop": 1, "between_forms": ["E", "B"], "atoms_that_move_A": [["N", 2.02]], "N_at_the_top": {"height_A": 0.95, "neighbours_A": {"Hf": [2.0, 2.03]}, "next_atom_beyond_those_A": 2.43, "Voronoi_volume_A3": 14.9, "Bader_charge_e": -1.76}, "levels": {"r²SCAN": {"highest_filled": {"eV": 0.77, "share_near_the_defect": 0.92}, "lowest_empty": {"eV": 4.4, "share_near_the_defect": 0.77}}}, "top_over_its_two_ends_eV": {"r²SCAN": [0.48, 1.23]}, "top_over_the_lowest_form_eV": {"r²SCAN": 1.51}}, {"hop": 2, "between_forms": ["D", "C"], "atoms_that_move_A": [["N", 2.41]], "N_at_the_top": {"height_A": 0.57, "neighbours_A": {"Hf": [1.95, 1.99]}, "next_atom_beyond_those_A": 2.69, "Voronoi_volume_A3": 15.4, "Bader_charge_e": -1.72}, "levels": {"r²SCAN": {"highest_filled": {"eV": 1.17, "share_near_the_defect": 0.91}, "lowest_empty": {"eV": 4.54, "share_near_the_defect": 0.7}}, "HSE06": {"highest_filled": {"eV": 1.32, "share_near_the_defect": 0.92}, "lowest_empty": {"eV": 5.6, "share_near_the_defect": 0.72}}}, "top_over_its_two_ends_eV": {"r²SCAN": [0.85, 1.13]}, "top_over_the_lowest_form_eV": {"r²SCAN": 1.85}}, {"hop": 3, "between_forms": ["G", "H"], "atoms_that_move_A": [["O", 1.88]], "O_at_the_top": {"height_A": 0.93, "neighbours_A": {"Hf": [2.0, 2.06]}, "next_atom_beyond_those_A": 2.78, "Voronoi_volume_A3": 15.4, "Bader_charge_e": -1.39}, "levels": {"r²SCAN": {"highest_filled": {"eV": 0.42, "share_near_the_defect": 0.86}, "lowest_empty": {"eV": 4.36, "share_near_the_defect": 0.75}}, "HSE06": {"highest_filled": {"eV": 0.52, "share_near_the_defect": 0.87}, "lowest_empty": {"eV": 5.41, "share_near_the_defect": 0.77}}}, "top_over_its_two_ends_eV": {"r²SCAN": [0.67, 0.57]}, "top_over_the_lowest_form_eV": {"r²SCAN": 1.86}}, {"hop": 4, "between_forms": ["F", "I"], "atoms_that_move_A": [["O", 2.09]], "O_at_the_top": {"height_A": 2.78, "neighbours_A": {"Hf": [1.94, 1.99]}, "next_atom_beyond_those_A": 2.57, "Voronoi_volume_A3": 15.6, "Bader_charge_e": -1.33}, "levels": {"r²SCAN": {"highest_filled": {"eV": 0.42, "share_near_the_defect": 0.85}, "lowest_empty": {"eV": 4.5, "share_near_the_defect": 0.75}}, "HSE06": {"highest_filled": {"eV": 0.52, "share_near_the_defect": 0.85}, "lowest_empty": {"eV": 5.56, "share_near_the_defect": 0.77}}}, "top_over_its_two_ends_eV": {"r²SCAN": [0.82, 0.29]}, "top_over_the_lowest_form_eV": {"r²SCAN": 1.96}}], "lowest_route_along_[001]": {"hops_in_a_repeat": 14, "repeat_A": {"[001]": 5.3, "normal to [001]": 0.0}, "highest_hop": 3, "migration_barrier_eV": {"r²SCAN": 1.86, "HSE06": 1.92, "DD-PBE0": 1.9, "PBEsol": 1.82}}, "lowest_route_along_the_normal_to_[001]": {"hops_in_a_repeat": 26, "repeat_A": {"[001]": 0.84, "normal to [001]": 7.23}, "highest_hop": 4, "migration_barrier_eV": {"r²SCAN": 1.96, "HSE06": 2.0, "DD-PBE0": 1.99, "PBEsol": 1.94}}}], "result": {"in the perfect crystal": {"migration_barrier_eV": {"r²SCAN": 2.12, "HSE06": 2.11, "DD-PBE0": 2.09, "PBEsol": 2.06}}, "along [001]": {"migration_barrier_eV": {"r²SCAN": 1.86, "HSE06": 1.92, "DD-PBE0": 1.9, "PBEsol": 1.82}}, "along the normal to [001]": {"migration_barrier_eV": {"r²SCAN": 1.96, "HSE06": 2.0, "DD-PBE0": 1.99, "PBEsol": 1.94}}, "easiest_direction_less_the_perfect_crystal_eV": {"r²SCAN": -0.26, "HSE06": -0.2, "DD-PBE0": -0.19, "PBEsol": -0.25}, "agreement": "The methods agree on the sign. In r²SCAN, HSE06, DD-PBE0 and PBEsol the migration barrier is lower along the boundary. They span 0.07 eV, or 27% of the largest. A charged cell gives no segregation energy, so this doesn't say whether the boundary carries more or less than the crystal. A barrier can be higher only because the defect is bound.", "log10_rates": {"about": "The common logarithm of (kT/h) exp(−E/kT), per second, with that migration barrier as E. The prefactor is assumed, and entropies and correlation are left out, so it may be off by a few powers of ten. It's for a defect that is already there.", "at_400_C": {"easiest direction": {"r²SCAN": -0.8, "HSE06": -1.2, "DD-PBE0": -1.1, "PBEsol": -0.5, "spread": 0.7}, "perfect crystal": {"r²SCAN": -2.7, "HSE06": -2.7, "DD-PBE0": -2.5, "PBEsol": -2.3, "spread": 0.4}}, "at_1000_C": {"easiest direction": {"r²SCAN": 6.1, "HSE06": 5.8, "DD-PBE0": 5.9, "PBEsol": 6.2, "spread": 0.4}, "perfect crystal": {"r²SCAN": 5.0, "HSE06": 5.1, "DD-PBE0": 5.2, "PBEsol": 5.3, "spread": 0.3}}}}, "structures": {"of": "N in place of O, with one O vacancy, at the boundary, relaxed in r²SCAN", "cell_A": [[9.7484, 7.2311, 0.0], [-6.1364, 7.2311, 0.0], [0.0, 0.0, 32.7046]], "boundary_at_z_A": 16.35, "symbols": "Hf Hf Hf Hf Hf Hf Hf Hf Hf Hf Hf Hf O O O O O O O O O O O O O O O O O O O O O O O O O O O O O O Hf Hf Hf Hf Hf Hf Hf Hf Hf Hf Hf Hf Hf Hf Hf Hf Hf Hf Hf Hf Hf Hf Hf Hf Hf Hf Hf Hf Hf Hf Hf Hf Hf Hf Hf Hf Hf Hf Hf Hf Hf Hf Hf Hf Hf Hf Hf Hf Hf Hf Hf Hf Hf Hf Hf Hf Hf Hf Hf Hf Hf Hf Hf Hf Hf Hf Hf Hf Hf Hf Hf Hf Hf Hf Hf Hf Hf Hf Hf Hf Hf Hf Hf Hf Hf Hf Hf Hf Hf Hf Hf Hf Hf Hf Hf Hf O O O O O O O O O O O O O O O O O O O O O O O O O O O O O O O O O O O O O O O O O O O O O O O O O O O O O O O O O O O O O O O O O O O O O O O O O O O O O O O O O O O O O O O O O O O O O O O O O O O O O O O O O O O O O O O O O O O O O O O O O O O O O O O O O O O O O O O O O O O O O O O O O O O O O O O O O O O O O O O O O O O O O O O O O O O O O O O O O O O O O O O O N", "lowest_form_A": [[1.39, 6.67, 0.08], [4.88, 0.76, 1.82], [4.46, 4.38, 30.88], [1.81, 3.05, 32.62], [0.55, 13.9, 0.08], [4.03, 8.0, 1.82], [3.61, 11.61, 30.88], [0.97, 10.28, 32.62], [5.84, 13.9, 0.08], [9.33, 8.0, 1.82], [8.91, 11.61, 30.88], [6.26, 10.28, 32.62], [3.87, 0.85, 0.01], [1.18, 1.12, 0.36], [-0.11, 6.23, 1.72], [2.53, 6.29, 1.74], [2.33, 3.21, 1.88], [1.91, 6.83, 30.82], [2.95, 2.68, 30.96], [0.32, 2.62, 30.99], [0.76, 4.74, 32.35], [3.45, 4.46, 32.7], [3.03, 8.08, 0.01], [0.34, 8.35, 0.36], [-0.95, 13.46, 1.72], [1.69, 13.52, 1.74], [1.49, 10.44, 1.88], [1.07, 14.06, 30.82], [2.11, 9.91, 30.96], [-0.53, 9.85, 30.99], [-0.08, 11.97, 32.35], [2.61, 11.69, 32.7], [8.32, 8.08, 0.01], [5.64, 8.35, 0.36], [4.35, 13.46, 1.72], [6.98, 13.52, 1.74], [6.78, 10.44, 1.88], [6.36, 14.06, 30.82], [7.4, 9.91, 30.96], [4.77, 9.85, 30.99], [5.22, 11.97, 32.35], [7.9, 11.69, 32.7], [3.92, 4.57, 2.04], [1.32, 6.5, 3.45], [1.29, 3.03, 3.61], [3.99, 4.33, 5.51], [3.94, 0.9, 5.68], [1.34, 2.79, 7.03], [0.44, 6.59, 7.23], [3.97, 0.65, 9.14], [3.09, 4.44, 9.32], [0.48, 6.33, 10.69], [0.46, 2.87, 10.83], [3.14, 4.24, 12.74], [3.26, 0.84, 12.88], [0.57, 2.54, 14.27], [-0.48, 6.45, 14.55], [2.91, 0.6, 16.16], [2.72, 4.13, 16.39], [0.04, 2.84, 18.16], [0.12, 6.29, 18.41], [2.71, 4.35, 19.78], [3.61, 0.59, 19.96], [0.05, 6.51, 21.87], [0.95, 2.73, 22.03], [3.54, 0.83, 23.38], [3.59, 4.26, 23.58], [0.89, 2.98, 25.48], [0.94, 6.42, 25.67], [3.53, 4.51, 27.02], [4.43, 0.72, 27.19], [0.87, 6.65, 29.09], [1.75, 2.89, 29.25], [4.34, 0.95, 30.65], [3.08, 11.8, 2.03], [0.47, 13.73, 3.45], [0.44, 10.26, 3.6], [3.14, 11.55, 5.5], [3.09, 8.12, 5.68], [0.49, 10.02, 7.02], [-0.41, 13.82, 7.23], [3.13, 7.87, 9.13], [2.23, 11.64, 9.3], [-0.34, 13.56, 10.68], [-0.39, 10.14, 10.85], [2.32, 11.47, 12.75], [2.25, 7.98, 12.9], [-0.3, 9.93, 14.35], [-1.3, 13.7, 14.54], [2.19, 7.81, 16.26], [1.84, 11.4, 16.45], [-0.82, 10.08, 18.19], [-0.72, 13.52, 18.44], [1.88, 11.59, 19.82], [2.77, 7.82, 19.97], [-0.79, 13.75, 21.88], [0.1, 9.96, 22.04], [2.69, 8.06, 23.39], [2.75, 11.49, 23.59], [0.04, 10.21, 25.48], [0.1, 13.64, 25.68], [2.69, 11.74, 27.03], [3.58, 7.95, 27.19], [0.03, 13.88, 29.09], [0.9, 10.12, 29.25], [3.5, 8.18, 30.65], [8.37, 11.79, 2.04], [5.77, 13.73, 3.43], [5.74, 10.26, 3.61], [8.44, 11.56, 5.51], [8.38, 8.13, 5.67], [5.79, 10.02, 7.04], [4.89, 13.82, 7.15], [8.43, 7.86, 9.12], [7.56, 11.63, 9.33], [4.93, 13.49, 10.44], [4.9, 10.11, 10.85], [7.63, 11.42, 12.77], [7.58, 7.95, 12.89], [4.98, 9.9, 14.34], [3.85, 13.71, 14.75], [7.36, 7.93, 16.29], [7.15, 11.43, 16.44], [4.48, 10.08, 18.19], [4.59, 13.52, 18.48], [7.19, 11.58, 19.81], [8.07, 7.83, 19.99], [4.51, 13.75, 21.89], [5.4, 9.96, 22.04], [7.99, 8.06, 23.4], [8.05, 11.5, 23.59], [5.34, 10.21, 25.48], [5.4, 13.65, 25.68], [7.99, 11.74, 27.03], [8.88, 7.96, 27.19], [5.33, 13.88, 29.09], [6.2, 10.12, 29.25], [8.8, 8.18, 30.65], [-0.29, 2.84, 2.09], [1.18, 1.02, 3.24], [3.86, 0.57, 3.66], [0.07, 4.77, 3.82], [2.74, 4.75, 3.84], [2.55, 2.62, 5.27], [-0.1, 2.57, 5.31], [1.39, 6.86, 5.46], [4.04, 6.34, 5.96], [0.4, 4.58, 6.79], [3.06, 4.03, 7.31], [0.06, 1.12, 7.43], [2.71, 1.07, 7.48], [1.7, 6.15, 8.89], [4.35, 6.12, 8.93], [1.38, 3.17, 9.06], [4.0, 2.63, 9.63], [0.36, 0.81, 10.46], [2.9, 0.28, 10.94], [4.54, 4.66, 11.04], [1.88, 4.64, 11.07], [1.77, 2.51, 12.44], [4.41, 2.56, 12.58], [0.58, 6.64, 12.72], [3.29, 6.24, 13.06], [4.66, 4.39, 14.38], [2.07, 3.99, 14.45], [4.54, 1.02, 14.6], [3.18, 6.1, 15.94], [0.5, 6.46, 16.35], [1.16, 2.52, 16.34], [3.78, 2.45, 16.67], [4.15, 4.62, 18.03], [1.52, 4.5, 18.0], [2.62, 0.36, 18.2], [5.26, 0.81, 18.54], [3.69, 2.6, 19.55], [1.02, 3.09, 20.0], [3.98, 6.07, 20.15], [1.32, 6.08, 20.18], [2.33, 1.01, 21.61], [4.98, 1.05, 21.65], [2.66, 3.97, 21.78], [0.01, 4.51, 22.31], [3.62, 6.27, 23.1], [0.97, 6.83, 23.66], [4.81, 2.5, 23.78], [2.16, 2.55, 23.82], [2.32, 4.7, 25.23], [-0.33, 4.74, 25.28], [3.51, 0.42, 25.4], [0.86, 0.97, 25.94], [4.48, 2.73, 26.76], [1.84, 3.25, 27.25], [-0.5, 6.19, 27.4], [2.14, 6.24, 27.44], [3.17, 1.14, 28.86], [0.5, 1.15, 28.9], [3.44, 4.18, 29.05], [0.76, 4.64, 29.47], [-0.7, 6.46, 30.63], [-1.13, 10.07, 2.09], [0.34, 8.25, 3.24], [3.02, 7.79, 3.66], [-0.77, 11.99, 3.82], [1.89, 11.98, 3.84], [1.7, 9.84, 5.27], [-0.94, 9.79, 5.32], [0.56, 14.09, 5.46], [3.2, 13.58, 5.92], [-0.44, 11.81, 6.78], [2.2, 11.26, 7.3], [-0.79, 8.35, 7.47], [1.87, 8.31, 7.48], [0.87, 13.38, 8.89], [3.52, 13.32, 8.87], [0.53, 10.4, 9.06], [3.19, 9.88, 9.59], [-0.55, 8.1, 10.51], [2.12, 7.66, 10.89], [3.72, 11.91, 11.04], [1.07, 11.84, 11.08], [0.86, 9.75, 12.54], [3.52, 9.76, 12.57], [-0.16, 13.77, 12.72], [2.66, 13.52, 12.98], [3.87, 11.65, 14.36], [1.25, 11.36, 14.47], [1.05, 8.18, 14.59], [3.68, 8.24, 14.61], [2.28, 13.41, 16.07], [-0.38, 13.73, 16.38], [0.25, 9.97, 16.38], [2.92, 9.72, 16.67], [3.32, 11.85, 18.06], [0.67, 11.8, 18.08], [1.76, 7.6, 18.22], [4.36, 8.02, 18.5], [2.85, 9.83, 19.56], [0.17, 10.32, 20.02], [3.14, 13.3, 20.17], [0.48, 13.33, 20.21], [1.49, 8.23, 21.61], [4.14, 8.28, 21.65], [1.81, 11.2, 21.8], [-0.83, 11.74, 22.32], [2.78, 13.5, 23.11], [0.13, 14.06, 23.66], [3.97, 9.72, 23.78], [1.32, 9.77, 23.82], [1.48, 11.93, 25.23], [-1.17, 11.98, 25.27], [2.66, 7.64, 25.4], [0.01, 8.2, 25.94], [3.64, 9.96, 26.76], [1.0, 10.48, 27.25], [-1.35, 13.42, 27.41], [1.3, 13.47, 27.44], [2.33, 8.37, 28.86], [-0.34, 8.38, 28.9], [2.6, 11.42, 29.05], [-0.08, 11.87, 29.47], [-1.55, 13.69, 30.63], [4.16, 10.07, 2.09], [5.63, 8.25, 3.24], [8.3, 7.8, 3.66], [4.53, 11.99, 3.81], [7.19, 11.98, 3.84], [7.0, 9.85, 5.28], [4.35, 9.79, 5.3], [5.86, 14.09, 5.43], [8.49, 13.58, 5.96], [4.86, 11.81, 6.76], [7.51, 11.26, 7.32], [4.52, 8.36, 7.44], [7.16, 8.3, 7.48], [6.15, 13.36, 8.82], [8.79, 13.34, 8.96], [5.83, 10.42, 9.07], [8.49, 9.86, 9.58], [4.8, 8.1, 10.48], [7.44, 7.64, 10.88], [8.99, 11.85, 11.06], [6.32, 11.88, 11.1], [6.17, 9.72, 12.52], [8.86, 9.66, 12.55], [7.66, 13.43, 13.08], [9.15, 11.59, 14.3], [6.54, 11.25, 14.49], [6.3, 8.15, 14.54], [8.86, 8.26, 14.69], [7.63, 13.38, 15.96], [4.93, 13.64, 16.44], [5.58, 9.85, 16.39], [8.22, 9.75, 16.73], [8.62, 11.87, 18.04], [5.98, 11.77, 18.07], [7.02, 7.65, 18.26], [9.68, 8.02, 18.53], [8.17, 9.84, 19.57], [5.47, 10.3, 20.02], [8.43, 13.3, 20.15], [5.78, 13.32, 20.22], [6.79, 8.24, 21.62], [9.44, 8.29, 21.66], [7.11, 11.2, 21.8], [4.46, 11.74, 22.32], [8.08, 13.5, 23.1], [5.43, 14.06, 23.66], [9.26, 9.73, 23.78], [6.62, 9.77, 23.83], [6.77, 11.93, 25.23], [4.13, 11.98, 25.28], [7.96, 7.65, 25.4], [5.31, 8.2, 25.95], [8.94, 9.97, 26.76], [6.29, 10.48, 27.25], [3.95, 13.42, 27.41], [6.6, 13.47, 27.44], [7.62, 8.37, 28.86], [4.96, 8.38, 28.9], [7.9, 11.42, 29.05], [5.22, 11.87, 29.47], [3.75, 13.69, 30.63], [1.78, 0.64, 14.28]], "top_of_the_easiest_route_A": [[1.39, 6.67, 0.08], [4.88, 0.76, 1.82], [4.46, 4.38, 30.88], [1.81, 3.05, 32.62], [0.55, 13.9, 0.08], [4.03, 8.0, 1.82], [3.61, 11.61, 30.88], [0.97, 10.28, 32.62], [5.84, 13.9, 0.08], [9.33, 8.0, 1.82], [8.91, 11.61, 30.88], [6.26, 10.28, 32.62], [3.87, 0.85, 0.01], [1.18, 1.12, 0.36], [-0.11, 6.23, 1.72], [2.53, 6.29, 1.74], [2.33, 3.21, 1.88], [1.91, 6.83, 30.82], [2.95, 2.68, 30.96], [0.32, 2.62, 30.99], [0.76, 4.74, 32.35], [3.45, 4.46, 32.7], [3.03, 8.08, 0.01], [0.34, 8.35, 0.36], [-0.95, 13.46, 1.72], [1.69, 13.52, 1.74], [1.49, 10.44, 1.88], [1.07, 14.06, 30.82], [2.11, 9.91, 30.96], [-0.53, 9.85, 30.99], [-0.08, 11.97, 32.35], [2.61, 11.69, 32.7], [8.32, 8.08, 0.01], [5.64, 8.35, 0.36], [4.35, 13.46, 1.72], [6.98, 13.52, 1.74], [6.78, 10.44, 1.88], [6.36, 14.06, 30.82], [7.4, 9.91, 30.96], [4.77, 9.85, 30.99], [5.22, 11.97, 32.35], [7.9, 11.69, 32.7], [3.94, 4.56, 2.04], [1.34, 6.5, 3.46], [1.32, 3.03, 3.62], [4.05, 4.34, 5.52], [4.0, 0.9, 5.69], [1.42, 2.8, 7.05], [0.53, 6.6, 7.23], [4.09, 0.65, 9.15], [3.21, 4.43, 9.33], [0.64, 6.34, 10.64], [0.58, 2.9, 10.85], [3.32, 4.2, 12.76], [3.24, 0.71, 12.97], [0.66, 2.67, 14.29], [-0.1, 6.44, 14.44], [3.3, 0.7, 16.45], [2.43, 4.47, 16.45], [-0.05, 2.78, 18.12], [0.08, 6.34, 18.18], [2.58, 4.32, 19.83], [3.43, 0.58, 19.94], [-0.07, 6.49, 21.82], [0.82, 2.71, 22.02], [3.43, 0.8, 23.38], [3.49, 4.24, 23.58], [0.81, 2.96, 25.48], [0.86, 6.4, 25.66], [3.47, 4.5, 27.02], [4.37, 0.71, 27.18], [0.84, 6.65, 29.1], [1.72, 2.88, 29.26], [4.33, 0.95, 30.66], [3.09, 11.79, 2.04], [0.5, 13.74, 3.46], [0.48, 10.26, 3.63], [3.21, 11.58, 5.52], [3.16, 8.13, 5.68], [0.58, 10.04, 7.05], [-0.31, 13.82, 7.24], [3.27, 7.89, 9.12], [2.37, 11.68, 9.33], [-0.21, 13.58, 10.68], [-0.25, 10.12, 10.86], [2.45, 11.46, 12.75], [2.46, 8.0, 12.91], [-0.17, 9.88, 14.33], [-1.08, 13.69, 14.53], [2.41, 7.79, 16.34], [1.7, 11.55, 16.48], [-0.97, 10.13, 18.16], [-0.83, 13.53, 18.28], [1.74, 11.56, 19.84], [2.58, 7.81, 19.96], [-0.94, 13.73, 21.84], [-0.03, 9.93, 22.02], [2.57, 8.03, 23.38], [2.63, 11.48, 23.58], [-0.04, 10.2, 25.48], [0.02, 13.63, 25.66], [2.62, 11.74, 27.03], [3.52, 7.94, 27.18], [0.0, 13.88, 29.1], [0.88, 10.11, 29.26], [3.49, 8.18, 30.66], [8.39, 11.79, 2.04], [5.8, 13.74, 3.46], [5.77, 10.26, 3.62], [8.51, 11.58, 5.51], [8.46, 8.13, 5.68], [5.88, 10.04, 7.04], [4.98, 13.83, 7.24], [8.55, 7.89, 9.13], [7.66, 11.67, 9.32], [5.08, 13.58, 10.69], [5.03, 10.14, 10.84], [7.76, 11.43, 12.73], [7.71, 7.98, 12.94], [5.08, 9.88, 14.26], [4.23, 13.7, 14.57], [7.73, 7.83, 16.35], [6.83, 11.48, 16.43], [4.31, 10.06, 18.18], [4.42, 13.48, 18.36], [6.94, 11.6, 19.91], [7.86, 7.88, 19.95], [4.34, 13.76, 21.88], [5.23, 9.93, 22.07], [7.86, 8.05, 23.39], [7.94, 11.48, 23.6], [5.25, 10.2, 25.49], [5.31, 13.63, 25.67], [7.92, 11.74, 27.03], [8.82, 7.94, 27.18], [5.3, 13.88, 29.1], [6.18, 10.11, 29.26], [8.78, 8.18, 30.66], [-0.28, 2.84, 2.09], [1.2, 1.02, 3.24], [3.89, 0.57, 3.66], [0.12, 4.77, 3.81], [2.78, 4.75, 3.85], [2.6, 2.62, 5.28], [-0.04, 2.58, 5.31], [1.46, 6.88, 5.46], [4.11, 6.35, 5.97], [0.5, 4.59, 6.76], [3.16, 4.02, 7.33], [0.16, 1.13, 7.44], [2.81, 1.08, 7.49], [1.83, 6.16, 8.88], [4.47, 6.11, 8.96], [1.47, 3.23, 9.06], [4.12, 2.64, 9.66], [0.54, 0.9, 10.4], [3.19, 0.33, 10.96], [4.68, 4.65, 11.09], [2.02, 4.63, 11.11], [1.87, 2.48, 12.51], [4.52, 2.38, 12.68], [0.76, 6.72, 12.68], [3.38, 6.22, 13.18], [4.95, 4.43, 14.14], [2.28, 4.03, 14.49], [2.08, 1.0, 14.74], [4.76, 0.81, 14.92], [3.65, 6.16, 16.15], [0.86, 2.92, 16.32], [3.48, 2.62, 16.73], [3.98, 4.63, 18.14], [1.27, 4.51, 18.21], [2.28, 0.48, 18.22], [4.88, 0.78, 18.08], [3.62, 2.57, 19.61], [0.96, 2.9, 20.0], [3.83, 6.13, 20.13], [1.17, 6.14, 20.14], [2.21, 0.96, 21.61], [4.85, 1.0, 21.59], [2.47, 4.02, 21.82], [-0.18, 4.47, 22.2], [3.52, 6.25, 23.12], [0.87, 6.77, 23.62], [4.7, 2.47, 23.74], [2.06, 2.52, 23.8], [2.23, 4.68, 25.23], [-0.42, 4.73, 25.25], [3.42, 0.4, 25.38], [0.77, 0.96, 25.92], [4.41, 2.72, 26.74], [1.78, 3.24, 27.25], [-0.55, 6.18, 27.39], [2.09, 6.23, 27.43], [3.13, 1.13, 28.86], [0.46, 1.15, 28.89], [3.42, 4.18, 29.04], [0.75, 4.64, 29.47], [-0.71, 6.46, 30.62], [-1.12, 10.07, 2.09], [0.36, 8.25, 3.24], [3.05, 7.8, 3.66], [-0.73, 12.0, 3.81], [1.94, 11.98, 3.85], [1.76, 9.86, 5.28], [-0.88, 9.8, 5.32], [0.62, 14.1, 5.46], [3.27, 13.59, 5.96], [-0.35, 11.82, 6.77], [2.3, 11.27, 7.32], [-0.68, 8.36, 7.45], [1.97, 8.32, 7.48], [0.98, 13.4, 8.89], [3.63, 13.35, 8.94], [0.63, 10.45, 9.07], [3.3, 9.9, 9.61], [-0.31, 8.12, 10.41], [2.35, 7.6, 10.91], [3.82, 11.92, 11.08], [1.18, 11.87, 11.11], [1.02, 9.73, 12.51], [3.67, 9.71, 12.55], [-0.14, 13.97, 12.71], [2.54, 13.46, 13.23], [4.08, 11.66, 14.19], [1.42, 11.24, 14.5], [1.26, 8.25, 14.64], [3.86, 8.23, 14.65], [2.81, 13.39, 16.2], [0.13, 13.42, 16.27], [0.02, 10.18, 16.34], [2.7, 9.82, 16.73], [3.16, 11.82, 18.16], [0.53, 11.8, 18.17], [1.49, 7.84, 18.22], [4.08, 7.96, 18.23], [2.77, 9.83, 19.65], [0.08, 10.21, 19.99], [2.96, 13.42, 20.08], [0.31, 13.41, 20.13], [1.36, 8.23, 21.62], [3.99, 8.26, 21.66], [1.6, 11.27, 21.83], [-1.01, 11.71, 22.22], [2.67, 13.5, 23.11], [0.02, 14.04, 23.63], [3.85, 9.73, 23.78], [1.21, 9.76, 23.81], [1.38, 11.92, 25.23], [-1.26, 11.96, 25.25], [2.56, 7.64, 25.39], [-0.07, 8.19, 25.91], [3.57, 9.95, 26.76], [0.93, 10.47, 27.24], [-1.4, 13.41, 27.39], [1.25, 13.46, 27.43], [2.29, 8.36, 28.86], [-0.38, 8.38, 28.89], [2.58, 11.41, 29.04], [-0.09, 11.87, 29.47], [-1.56, 13.69, 30.62], [4.17, 10.07, 2.09], [5.65, 8.25, 3.24], [8.34, 7.8, 3.66], [4.57, 12.0, 3.81], [7.23, 11.98, 3.85], [7.06, 9.86, 5.27], [4.41, 9.81, 5.31], [5.92, 14.1, 5.47], [8.57, 13.59, 5.96], [4.94, 11.82, 6.77], [7.6, 11.27, 7.32], [4.62, 8.36, 7.44], [7.27, 8.32, 7.49], [6.27, 13.4, 8.9], [8.93, 13.34, 8.94], [5.93, 10.46, 9.05], [8.58, 9.89, 9.63], [4.99, 8.14, 10.4], [7.65, 7.57, 10.94], [9.12, 11.91, 11.08], [6.47, 11.86, 11.11], [6.31, 9.7, 12.5], [8.96, 9.68, 12.56], [5.14, 13.96, 12.73], [7.84, 13.44, 13.24], [9.38, 11.65, 14.14], [6.72, 11.22, 14.46], [6.53, 8.19, 14.7], [9.16, 8.25, 14.71], [5.62, 13.34, 16.16], [5.3, 10.05, 16.34], [8.02, 9.85, 16.8], [8.26, 12.59, 17.28], [5.75, 11.75, 18.2], [6.8, 7.77, 18.2], [9.41, 8.0, 18.22], [8.1, 10.02, 19.49], [5.37, 10.16, 20.03], [8.26, 13.29, 20.01], [5.56, 13.35, 20.16], [6.66, 8.26, 21.61], [9.28, 8.29, 21.62], [6.87, 11.26, 21.86], [4.26, 11.72, 22.21], [7.98, 13.48, 23.09], [5.32, 14.02, 23.64], [9.15, 9.72, 23.77], [6.5, 9.76, 23.82], [6.68, 11.92, 25.23], [4.03, 11.97, 25.26], [7.86, 7.65, 25.39], [5.22, 8.19, 25.92], [8.87, 9.95, 26.75], [6.23, 10.47, 27.25], [3.9, 13.41, 27.4], [6.54, 13.46, 27.43], [7.58, 8.36, 28.86], [4.92, 8.38, 28.89], [7.87, 11.41, 29.04], [5.2, 11.87, 29.47], [3.74, 13.69, 30.62], [0.97, 6.19, 16.24]]}, "run_times": ["search for forms and paths on the learned potential PET-MAD (323 atoms): 11,484 s on 16 vCPUs (Intel Xeon).", "r²SCAN relaxations of forms, paths and saddles in the DFT code, 60 runs (323 atoms): 28 to 185 s each on one H100.", "search for forms and paths on the learned potential PET-MAD, 13 runs (239 to 323 atoms): 4 to 6,741 s each on 8 vCPUs (AMD EPYC, Intel Xeon).", "r²SCAN single point, with a search for lower electronic states, in the DFT code, 21 runs (239 to 323 atoms): 26 to 59 s each on one H100.", "HSE06 stresses of the perfect crystal, for its lattice, in the DFT code (12 atoms): 42 s on 16 vCPUs (AMD EPYC).", "HSE06 single point, with a search for lower electronic states, in the DFT code, 6 runs (239 to 323 atoms): 86 to 163 s each on one H100.", "r²SCAN electronic permittivity of the perfect crystal (12 atoms): 29 s on 16 vCPUs (AMD EPYC).", "DD-PBE0 stresses of the perfect crystal, for its lattice, in the DFT code (12 atoms): 34 s on 16 vCPUs (AMD EPYC).", "DD-PBE0 single point, with a search for lower electronic states, in the DFT code, 6 runs (239 to 323 atoms): 101 to 198 s each on one H100.", "PBEsol stresses of the perfect crystal, for its lattice, in the DFT code (12 atoms): 10 s on 16 vCPUs (AMD EPYC).", "PBEsol single point, with a search for lower electronic states, in the DFT code, 6 runs (239 to 323 atoms): 17 to 37 s each on one H100.", "r²SCAN single point, with a search for lower electronic states, in the DFT code (324 atoms): 47 s on one H200.", "HSE06 single point, with a search for lower electronic states, in the DFT code, 2 runs (240 to 324 atoms): 86 to 142 s each on one H200.", "DD-PBE0 single point, with a search for lower electronic states, in the DFT code, 2 runs (240 to 324 atoms): 99 to 173 s each on one H200.", "PBEsol single point, with a search for lower electronic states, in the DFT code, 2 runs (240 to 324 atoms): 21 to 27 s each on one H200.", "r²SCAN band edges of the perfect crystal (12 atoms): 5 s on 16 vCPUs (AMD EPYC).", "HSE06 band edges of the perfect crystal (12 atoms): 14 s on 16 vCPUs (AMD EPYC).", "DD-PBE0 band edges of the perfect crystal (12 atoms): 16 s on 16 vCPUs (AMD EPYC).", "PBEsol band edges of the perfect crystal (12 atoms): 4 s on 16 vCPUs (AMD EPYC).", "r²SCAN relaxations of forms, paths and saddles in the DFT code, 35 runs (239 atoms): 142 to 1,446 s each on 16 vCPUs (AMD EPYC 9755, Intel Xeon 6975P-C, Intel Xeon Platinum 8375C, Intel Xeon Platinum 8488C)."]}